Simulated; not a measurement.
{"subject": "Segregation of F to the coincidence interface of Rh(111) with two sheets of graphene", "series": ["Guests at the coincidence interface of Rh(111) with two sheets of graphene, in which the guest changes", "F at the interfaces of Rh (fcc), in which the other material or the faces that meet changes"], "method": "Plane-wave PAW r²SCAN+rVV10, at a cutoff of 570 eV, with no spin–orbit coupling, zero-point energy or entropy. The periodic cell has 155 sites and one guest for every 0.81 nm² of the interface, 9.7 Å from its images. Its size is fixed, and its second interface, whose atoms are held, is 15.8 Å away across the Rh. The learned potential PET-MAD proposed forms at the interface from 68 starts. r²SCAN+rVV10 relaxed 7 of those forms, mostly the likeliest to be lowest. The perfect crystal, in a cell of 108 sites, was searched likewise. The starts had the guest both on sites and in holes, and an atom that it replaces goes to the perfect crystal. A guest beside a vacancy wasn't tried, and a large one may lie lower there. Nor was it tried on the sites of the C or inside that, where it may lie lower. Relaxations ran to 0.015 eV/Å, looser than the program's default, on 6 k-points with a Gaussian smearing of 0.25 eV. Each energy is a single point on 35 k-points, at a smearing of 0.15 eV, with a search for lower electronic states, extrapolated to no smearing. In those the program solves a few k-points and interpolates to the rest, which isn't its default, and the search's trials take a coarser mesh. The other cells' meshes are about as dense. The other methods are such single points on r²SCAN+rVV10's lowest structures, scaled to their own volume of Rh: rev-vdW-DF2 (510 eV, lengths × 1.0064) and RPBE+D4 (510 eV, lengths × 0.995). Neighbours are an element's atoms up to 1.25 times as far as its nearest. A segregation energy is a form's energy less that of the guest's lowest form in the perfect crystal, so a negative one means that the interface binds it. Whether the guest would dissolve or precipitate isn't tested.", "known_errors": "In our tests on 6 cases at interfaces, twice the area moved the lowest segregation energy by 0.04 eV on average (8% of the mean size, and at most 0.11 eV), and the change in the work of separation by 0.07 eV on average (8% of the mean size, and at most 0.18 eV). Harder searches on other potentials found a form over 0.05 eV lower, in the bulk or at the interface, in none of 20 random cases, and on the faces in 4 of 20. None of those tests had a compound wire or SiO2. ", "lab_check": "Too few measurements could be compared to pass or fail our segregation energies at interfaces. Against the only one, a loosely measured enthalpy at Al's interface with Al₂O₃, r²SCAN bound the guest too weakly, by 57% of the measured size.", "clean_interface": {"method": "r²SCAN+rVV10", "surface_cells_of_wire_and_partner": [13, 16], "angle_between_their_shortest_lattice_vectors_deg": 13.9, "wire_strain_percent": 0, "partner_principal_strains_percent": [-1.6, -1.6], "wire_thickness_A": 15.8, "partner_thickness_A": 6.4, "wire_atoms_in_a_full_layer": 13, "wire_atoms_added_at_the_interface": 0, "wires_outer_layers": [{"atoms": 13, "spacing_from_the_partners_first_layer_A": 3.16}], "pairs_across_the_interface": {"Rh-C": {"shortest_A": 2.91}}, "work_of_separation_J_m2": 0.61, "work_of_parting_one_layer_within_the_wire_J_m2": 5.23, "found_by": "learned potentials' searches over translations and the number of the wire's atoms, with the lowest forms relaxed in r²SCAN+rVV10. The orientation and termination were chosen, and the interface was kept sharp."}, "doubts": ["Some of these results are doubtful; see the notes after them."], "in_the_perfect_crystal": [{"form": "in place of Rh", "r²SCAN+rVV10": {"site_without_the_guest": {"neighbours": "12 Rh at a mean 2.68 Å", "Voronoi_volume_A3": 13.6}, "guest_off_that_site_A": 0.5, "guest_to_neighbours_A": {"Rh": [2.31, 2.33, 2.34, 2.72, 2.72, 2.73, 2.74, 2.75, 2.75]}, "guest_Voronoi_volume_A3": 13.5, "largest_move_of_the_host_A": 0.05, "guest_Bader_charge_e": -0.68}}, {"form": "interstitial", "r²SCAN+rVV10": {"nearest_site_of_the_clean_cell_A": 1.64, "guest_to_neighbours_A": {"Rh": [1.98, 1.98, 1.98, 1.98]}, "guest_Voronoi_volume_A3": 10.9, "largest_move_of_the_host_A": 0.34, "guest_Bader_charge_e": -0.65, "above_the_lowest_eV": 1.47}}], "at_the_interface": [{"form": "interstitial, 0.2 Å from the plane", "such_places_per_nm2": 1.24, "r²SCAN+rVV10": {"nearest_site_of_the_clean_cell_A": 2.01, "guest_to_neighbours_A": {"Rh": [2.15, 2.15, 2.15], "C": [2.33, 2.6, 2.6, 2.62]}, "guest_Voronoi_volume_A3": 13.8, "largest_move_of_the_host_A": 0.32, "guest_Bader_charge_e": -0.67, "segregation_energy_eV": -3.22}}, {"form": "interstitial, 0.3 Å from the plane", "such_places_per_nm2": 3.71, "r²SCAN+rVV10": {"nearest_site_of_the_clean_cell_A": 2.02, "guest_to_neighbours_A": {"Rh": [2.13, 2.13, 2.16], "C": [2.33, 2.47, 2.59, 2.81, 2.91]}, "guest_Voronoi_volume_A3": 13.6, "largest_move_of_the_host_A": 0.46, "guest_Bader_charge_e": -0.67, "segregation_energy_eV": -3.12}}, {"form": "interstitial, 0.3 Å from the plane", "such_places_per_nm2": 3.71, "r²SCAN+rVV10": {"nearest_site_of_the_clean_cell_A": 1.96, "guest_to_neighbours_A": {"Rh": [2.11, 2.13, 2.17], "C": [2.37, 2.44, 2.56, 2.7, 2.83, 2.9]}, "guest_Voronoi_volume_A3": 13.3, "largest_move_of_the_host_A": 0.36, "guest_Bader_charge_e": -0.67, "segregation_energy_eV": -3.06}}, {"form": "interstitial, 0.2 Å from the plane", "such_places_per_nm2": 1.24, "r²SCAN+rVV10": {"nearest_site_of_the_clean_cell_A": 2.07, "guest_to_neighbours_A": {"Rh": [2.16, 2.16, 2.16], "C": [2.54, 2.55, 2.56, 2.56, 2.56, 2.58]}, "guest_Voronoi_volume_A3": 13.6, "largest_move_of_the_host_A": 0.35, "guest_Bader_charge_e": -0.67, "segregation_energy_eV": -2.88}}, {"form": "interstitial, 0.2 Å from the plane", "such_places_per_nm2": 3.71, "r²SCAN+rVV10": {"nearest_site_of_the_clean_cell_A": 2.01, "guest_to_neighbours_A": {"Rh": [2.13, 2.14, 2.21], "C": [2.36, 2.44, 2.54, 2.65, 2.8, 2.84]}, "guest_Voronoi_volume_A3": 13.6, "largest_move_of_the_host_A": 0.39, "guest_Bader_charge_e": -0.67, "segregation_energy_eV": -2.81}}, {"form": "in place of Rh, 0.7 Å from the plane", "such_places_per_nm2": 3.71, "r²SCAN+rVV10": {"site_without_the_guest": {"neighbours": "9 Rh at a mean 2.67 Å and 7 C at a mean 3.55 Å", "Voronoi_volume_A3": 15.9}, "guest_off_that_site_A": 1.46, "guest_to_neighbours_A": {"Rh": [2.07, 2.08], "C": [2.48, 2.65, 2.79, 2.92]}, "guest_Voronoi_volume_A3": 16.9, "largest_move_of_the_host_A": 0.24, "guest_Bader_charge_e": -0.67, "segregation_energy_eV": -2.47}}], "lowest_form": {"segregation_energy_eV": {"r²SCAN+rVV10": -3.22, "rev-vdW-DF2": -3.06, "RPBE+D4": -3.46}, "agreement": "The methods agree on the sign. In r²SCAN+rVV10, rev-vdW-DF2 and RPBE+D4 the interface binds the guest. They span 0.40 eV, or 12% of the largest."}, "cohesion": {"method": "The cell is parted between its two materials by 13 Å of vacuum, with a dipole correction, and relaxed. The change in the work of separation is the guest's energy on the faces less that in its lowest form at the interface (Rice and Wang's measure), so a positive one strengthens it and a negative one embrittles it. This is ideal brittle parting, with no plasticity, and it matters only as far as the guest gathers there. r²SCAN+rVV10 relaxed 7 of the potential's forms on the faces. The two materials stay joined at the cell's second interface.", "lab_check": "This sort missed its lab check, of the sign of a guest's effect on adhesion. With the guest in the lowest form that counted on either face, r²SCAN (in some cases r²SCAN+rVV10) had the right sign in 12 of 13 cases where it lowers a measured adhesion, and in 6 of 11 where it raises one (3 of 11 before we found values on oxides' faces unsound, and stopped counting them). With the guest kept on the wire's face those were 9 of 13 and 9 of 11. Most of the measurements are loose, and a bare face can be far more reactive than a real one.", "doubts": ["Some of these results are doubtful; see the notes after them."], "with_the_guest_on_the_face_of_the_wire": {"form": "added, 1.6 Å beyond the outermost plane of the face of Rh", "r²SCAN+rVV10": {"guest_to_neighbours_A": {"Rh": [2.22, 2.22, 2.22]}, "largest_move_of_the_host_A": 1.24, "guest_Bader_charge_e": -0.64, "change_in_work_function_eV": 0.2, "segregation_energy_eV": -3.84}, "change_in_work_of_separation_eV_per_guest": {"r²SCAN+rVV10": -0.63, "rev-vdW-DF2": -0.6, "RPBE+D4": -0.96}, "at_this_coverage": {"r²SCAN+rVV10": {"J_m2": -0.12, "percent_of_the_clean_work": -20.5}}, "agreement": "The methods agree on the sign. In r²SCAN+rVV10, rev-vdW-DF2 and RPBE+D4 it lowers the work of separation of the interface. They span 0.36 eV, or 38% of the largest."}, "with_the_guest_on_the_face_of_the_other_material": {"form": "added, 1.9 Å beyond the outermost plane of the face of C", "r²SCAN+rVV10": {"guest_to_neighbours_A": {"C": [1.51]}, "largest_move_of_the_host_A": 0.54, "guest_Bader_charge_e": -0.6, "change_in_work_function_eV": 1.36, "segregation_energy_eV": -1.82}, "change_in_work_of_separation_eV_per_guest": {"r²SCAN+rVV10": 1.4, "rev-vdW-DF2": 1.15, "RPBE+D4": 0.74}, "at_this_coverage": {"r²SCAN+rVV10": {"J_m2": 0.28, "percent_of_the_clean_work": 45.5}}, "agreement": "The methods agree on the sign. In r²SCAN+rVV10, rev-vdW-DF2 and RPBE+D4 it raises the work of this parting, which isn't the easiest. They span 0.66 eV, or 47% of the largest."}, "notes_on_the_results": {"doubts": ["The host's moves on the faces count from a stored cell, which moves by up to 0.5 Å with no guest.", "In r²SCAN+rVV10, on the faces, the cell without the guest is magnetic, which may be an artefact.", "In RPBE+D4, on the faces, the program questioned a state or an energy (dispersion_reference_change)."]}}, "structure": {"about": "The lowest form at the interface, relaxed in r²SCAN+rVV10, in Å, from the guest outwards. The interface is normal to z.", "cell": [[9.375, 2.32, 0.0], [-6.696, 6.959, 0.0], [0.0, 0.0, 22.198]], "atoms": "F 0.00 0.00 0.00; Rh -1.41 0.81 -1.41; Rh 1.41 0.81 -1.40; Rh 0.01 -1.63 -1.41; C 0.03 -0.01 2.33; C -0.98 -0.98 2.20; C -0.31 1.35 2.20; C 1.37 -0.40 2.19; C -2.31 -0.59 2.04; C -1.65 1.73 2.04; C 0.69 2.31 2.04; C -0.65 -2.33 2.04; C 1.70 -1.75 2.03; C 2.37 0.57 2.04; Rh 0.01 3.11 -1.37; Rh -2.70 -1.56 -1.37; Rh 2.70 -1.56 -1.37; C -2.65 0.76 2.02; C 2.03 1.92 2.02; C 0.70 -2.71 2.01; Rh 0.00 1.55 -3.54; Rh -1.34 -0.78 -3.54; Rh 1.35 -0.78 -3.54; C -3.31 -1.55 1.83; C -1.98 3.08 1.84; C 0.36 3.66 1.83; C -1.64 -3.29 1.83; C 3.03 -2.13 1.82; C 3.70 0.19 1.83; Rh -2.69 3.09 -1.36; Rh -1.33 -3.88 -1.36; Rh -4.03 0.78 -1.37; Rh 4.03 0.77 -1.36; Rh 2.70 3.10 -1.37; Rh 1.34 -3.88 -1.37; C -0.98 4.04 1.75; C -2.98 -2.90 1.74; C 4.04 -1.17 1.74; C -3.99 1.15 1.90; Rh -2.66 1.54 -3.50; Rh 2.67 1.54 -3.50; Rh 0.00 -3.08 -3.50; C -4.66 -1.17 1.81; C -3.32 3.47 1.81; C -5.00 0.18 1.88; C -4.33 2.50 1.88; Rh -1.33 3.87 -3.51; Rh -2.68 -3.10 -3.51; Rh -4.02 -0.78 -3.52; Rh 4.02 -0.78 -3.51; Rh 1.34 3.87 -3.52; Rh 2.68 -3.10 -3.52; C 0.01 0.00 5.54; C -1.35 0.39 5.50; C 0.34 -1.37 5.50; C 1.02 0.97 5.50; Rh 0.00 0.00 -5.69; Rh 5.36 -1.55 -1.34; C -1.67 1.75 5.24; C -0.68 -2.33 5.24; C -2.01 -1.94 5.06; C -0.66 2.71 5.06; C 2.36 0.57 5.24; C 2.69 -0.78 5.06; C -2.35 -0.59 5.25; C 0.67 2.33 5.25; C 1.70 -1.74 5.25; C 5.38 -1.56 1.66; Rh -2.68 0.00 -5.68; Rh -1.34 2.32 -5.68; Rh -1.34 -2.33 -5.68; Rh 1.35 2.32 -5.68; Rh 1.34 -2.33 -5.68; Rh 2.69 0.00 -5.68; C -3.00 -2.90 4.80; C -1.00 4.05 4.80; C 4.02 -1.16 4.80; C -3.68 -0.21 5.24; C 1.67 3.29 5.24; C 2.03 -3.09 5.24; C -3.00 2.14 5.26; C -0.34 -3.67 5.26; C 3.36 1.53 5.26; Rh -5.35 1.54 -3.53; C -5.67 2.89 1.90; C -6.34 0.57 1.90; C -4.00 1.15 5.52; C 3.00 2.89 5.52; C 1.01 -4.04 5.52; C 5.03 -0.19 4.80; C 4.35 -2.52 4.80; C -3.34 3.48 5.06; C -1.34 -4.64 5.06; C 4.69 1.15 5.06; C -6.67 1.92 1.88; Rh 4.02 -2.32 -5.68; Rh -4.02 2.32 -5.69; Rh -5.34 0.00 -5.69; Rh 5.36 0.00 -5.68; C -5.35 1.55 5.57; Rh -1.35 0.76 7.77; Rh 0.02 -1.55 7.77; Rh 1.34 0.79 7.77; Rh -1.33 0.77 -7.87; Rh 0.00 -1.55 -7.87; Rh 1.35 0.77 -7.87; Rh -2.67 -1.57 7.85; Rh -0.01 3.10 7.85; Rh 2.70 -1.54 7.85; Rh -2.67 -1.54 -7.87; Rh 0.01 3.09 -7.87; Rh 2.68 -1.55 -7.87; C 6.71 -1.94 4.80; C -8.01 2.31 1.82; Rh -3.99 0.79 7.78; Rh 2.69 3.07 7.78; Rh 1.32 -3.86 7.78; Rh -2.67 3.11 7.85; Rh -1.35 -3.88 7.85; Rh 4.04 0.76 7.85; Rh -2.68 3.09 -7.87; Rh -1.34 -3.87 -7.87; Rh 4.03 0.77 -7.87; Rh -4.01 0.78 -7.87; Rh 2.69 3.09 -7.87; Rh 1.34 -3.87 -7.87; Rh -6.69 2.31 -5.69; Rh 6.70 -2.32 -5.68; Rh 5.36 -1.55 -7.87; Rh 5.36 -1.55 7.87; Rh 0.01 0.00 9.96; Rh 0.01 1.54 -10.07; Rh -1.33 -0.78 -10.07; Rh 1.35 -0.78 -10.07; Rh -2.68 0.01 9.97; Rh 1.36 2.32 9.97; Rh 1.34 -2.33 9.97; Rh -1.33 2.30 9.98; Rh -1.32 -2.31 9.98; Rh 2.67 0.01 9.98; Rh -2.67 1.54 -10.06; Rh 0.00 -3.09 -10.06; Rh 2.68 1.54 -10.06; Rh -4.01 -0.78 -10.06; Rh -1.33 3.87 -10.06; Rh -2.68 -3.09 -10.06; Rh 1.34 3.86 -10.06; Rh 2.69 -3.09 -10.06; Rh 4.02 -0.78 -10.06; Rh -4.02 2.31 9.98; Rh 4.01 -2.33 9.98; Rh -5.35 0.01 9.98; Rh 5.36 0.01 9.98; Rh -5.35 1.54 -10.06; Rh -6.68 2.32 9.98; Rh 6.71 -2.33 9.98"}, "notes_on_the_results": {"doubts": ["In RPBE+D4, at the interface, the program questioned a state or an energy (dispersion_reference_change)."]}, "run_times": ["r²SCAN+rVV10 stresses of the perfect crystal, for its lattice, in the DFT code (1 atoms): 10 s on 16 vCPUs (AMD EPYC).", "relaxations with the learned potential PET-MAD, which propose the guest's sites, 4 runs (108 to 155 atoms): 77 to 423 s each on 16 vCPUs (AMD EPYC, Intel Xeon).", "r²SCAN+rVV10 relaxation, 14 runs (108 to 156 atoms): 295 to 3,832 s each on 8 vCPUs (AMD EPYC, AMD EPYC 9755, Intel Xeon).", "r²SCAN+rVV10 single point, with a search for lower electronic states, in the DFT code, 11 runs (108 to 156 atoms): 383 to 4,195 s each on 16 vCPUs (AMD EPYC, Intel Xeon).", "rev-vdW-DF2 stresses of the perfect crystal, for its lattice, in the DFT code (1 atoms): 8 s on 16 vCPUs (AMD EPYC).", "rev-vdW-DF2 single point, with a search for lower electronic states, in the DFT code, 4 runs (108 to 156 atoms): 264 to 802 s each on 16 vCPUs (Intel Xeon).", "RPBE+D4 stresses of the perfect crystal, for its lattice, in the DFT code (1 atoms): 10 s on 16 vCPUs (AMD EPYC).", "RPBE+D4 single point, with a search for lower electronic states, in the DFT code, 4 runs (108 to 156 atoms): 187 to 452 s each on 16 vCPUs (AMD EPYC, Intel Xeon).", "r²SCAN+rVV10 relaxation, 8 runs (155 to 156 atoms): 729 to 2,993 s each on 16 vCPUs (AMD EPYC, Intel Xeon, Intel Xeon 6975P-C).", "r²SCAN+rVV10 relaxation, 6 runs (155 to 156 atoms): 37 to 58 s each on one H100.", "r²SCAN+rVV10 single point, with a search for lower electronic states, in the DFT code, 3 runs (156 atoms): 125 to 174 s each on one H100.", "rev-vdW-DF2 single point, with a search for lower electronic states, in the DFT code, 4 runs (155 to 156 atoms): 37 to 47 s each on one H100.", "RPBE+D4 single point, with a search for lower electronic states, in the DFT code, 4 runs (155 to 156 atoms): 32 to 37 s each on one H100."]}